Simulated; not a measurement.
{"formula": "Sr2NiO4", "space_group": "Fd-3m", "property": "magnetic moments under pressure", "method": {"name": "r²SCAN+U (U = 2.4 eV on Ni), from cells of slightly less and more volume with the shape and atoms relaxed, at 0 K", "program": "dft", "known_error": "In our tests of r²SCAN on three strongly magnetic metals, the net moment's fall with pressure was within 12% of the measured one in two of them, but three times too small in YFe₂, and in 29 crystals whose d ln m/d ln V was 1 or more, another meta-GGA found no magnetic order in half, and typically differed by a factor of two in the rest."}, "notes": ["The remaining notes are on the crystal's structure and ground state.", "r²SCAN+U can choose the wrong magnetic order, or give one to a crystal that really has none."], "caution": "The crystal's structure or ground state is in some doubt; see the notes after the results.", "values": {"log_moment_slope_with_log_volume": 0.05, "hydrostatic_bulk_modulus_GPa": 103}, "structure": {"origin_choice": 2, "cell": {"a": 9.508}, "sites": [["Sr", "16c", 0, 0, 0], ["Ni", "8b", 0.375, 0.375, 0.375], ["O", "32e", 0.2619, 0.2619, 0.2619]], "relaxed_in": "r²SCAN+U (U = 2.4 eV on Ni)", "starting_structure": "a calculated one from the Open Quantum Materials Database"}, "ground_state": {"method": "r²SCAN+U", "program": "dft", "energy_above_hull_meV_per_atom": 444, "magnetic_order": "ferromagnetic"}, "notes_on_the_results": {"notes": ["With 2% less and more volume (steps of 0.02 in ln V), and the shape and atoms relaxed, in the same magnetic order, the pressure changes by +2.15 and −1.96 GPa, which is a bulk modulus of 103 GPa.", "The integral of the spin density's size, which is 0.59 μB per atom, changes by −0.10% when squeezed and by +0.10% when stretched, so d ln m/d ln V is 0.05. The net moment doesn't change.", "The remaining notes are on the crystal's structure and ground state.", "Another structure of this formula, one built by analogy with a form of Sr₂FeO₄, in space group I4/mmm, lies 411 meV per atom below the crystal.", "The Ni ions lie on a symmetry axis and, by a rough count from the net moment, may have their d level partly filled. Uniform strains that split it led to no clearly lower state, but no run started from a Jahn–Teller distortion that alternates from ion to ion. So r²SCAN+U could have missed a gap that needs such a distortion, or an order of the orbitals or charges.", "The crystal comes out as a metal with its U, which suits insulators: a U favours moments, and an order of charges or orbitals that would open a gap can be missed."]}, "run_times": {"this_property": ["r²SCAN+U relaxation in a fixed cell, 3 runs (14 atoms, 432 k-points, spin-polarised): from 10 s (1 step) to 15 s (3 steps) on 16 vCPUs (AMD EPYC), summing to 38 s."]}}